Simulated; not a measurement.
{"formula": "KNbSi2O7", "space_group": "P4bm", "property": "Raman spectrum", "method": {"name": "harmonic modes at Γ, from force constants, Born charges and Raman tensors by perturbation theory in r²SCAN, with Placzek's formula for a powder's areas at 532 nm and 300 K, off resonance", "program": "The DFT code, with our own scripts for the modes, their symmetries and their areas", "known_error": "In our tests on 40 insulators, half of 110 measured Raman lines were met within 1.4%, and nine in ten within 7%; the line of largest area was the one that is measured strongest in 8 of 10 crystals (whose spectra we took from memory), and no efficiency was set against a measured one."}, "notes": ["Strongest means of largest area. Widths aren't calculated, and a narrow line may stand taller.", "Only a few kinds of bond are examined in naming a mode's motion, so it may also stretch others.", "Stability away from Γ wasn't calculated.", "The remaining notes are on the crystal's structure and ground state.", "In a wide-gap oxide of Ti, V, Nb, Ta, Mo or W, the gap in r²SCAN is typically 0 to 15% below the measured edge of absorption, by our tests."], "structure": {"cell": {"a": 8.78, "c": 8.119}, "sites": [["K", "4c", 0.1787, 0.6787, 0], ["Nb", "2a", 0, 0, 0.2254], ["Nb", "2a", 0, 0, 0.7291], ["Si", "4c", 0.3765, 0.8765, 0.3087], ["Si", "4c", 0.3763, 0.8763, 0.7025], ["O", "2a", 0, 0, 0.0058], ["O", "2a", 0, 0, 0.5096], ["O", "2b", 0.5, 0, 0.2362], ["O", "2b", 0.5, 0, 0.7749], ["O", "4c", 0.3814, 0.8814, 0.5056], ["O", "8d", 0.0767, 0.212, 0.2392], ["O", "8d", 0.0762, 0.2114, 0.7715]], "relaxed_in": "r²SCAN", "starting_structure": "a measured one from the Crystallography Open Database"}, "values": {"lines_allowed_by_symmetry": 80, "strongest_line_cm-1": 713, "strongest_line_percent_of_area": 49, "strongest_line_efficiency_1e-9_per_cm_per_sr": 350, "total_efficiency_1e-9_per_cm_per_sr": 700, "lines": [{"frequency_cm-1": 50, "symmetry": "E", "area_percent_of_strongest": null, "kinetic_energy_and_motion": "O 83%"}, {"frequency_cm-1": 86, "symmetry": "B1", "area_percent_of_strongest": "<1", "kinetic_energy_and_motion": "K 93%"}, {"frequency_cm-1": 87, "symmetry": "E", "area_percent_of_strongest": 3, "kinetic_energy_and_motion": "O 45%, Nb 33%, Si 18%"}, {"frequency_cm-1": 95, "symmetry": "E", "area_percent_of_strongest": 5, "kinetic_energy_and_motion": "K 76%, O 19%"}, {"frequency_cm-1": 104, "symmetry": "E", "area_percent_of_strongest": "<1", "kinetic_energy_and_motion": "O 48%, Nb 25%, Si 16%"}, {"frequency_cm-1": 114, "symmetry": "B1", "area_percent_of_strongest": 1, "kinetic_energy_and_motion": "O 86%"}, {"frequency_cm-1": 115, "symmetry": "E", "area_percent_of_strongest": "<1", "kinetic_energy_and_motion": "K 82%"}, {"frequency_cm-1": 120, "symmetry": "B2", "area_percent_of_strongest": "<1", "kinetic_energy_and_motion": "O 43%, K 30%, Si 27%"}, {"frequency_cm-1": 122, "symmetry": "A1", "area_percent_of_strongest": "<1", "kinetic_energy_and_motion": "K 91%"}, {"frequency_cm-1": 122, "symmetry": "B2", "area_percent_of_strongest": "<1", "kinetic_energy_and_motion": "K 75%"}, {"frequency_cm-1": 124, "symmetry": "E", "area_percent_of_strongest": "<1", "kinetic_energy_and_motion": "K 74%"}, {"frequency_cm-1": 130, "symmetry": "E", "area_percent_of_strongest": "<1", "kinetic_energy_and_motion": "O 51%, Nb 28%"}, {"frequency_cm-1": 137, "symmetry": "A1", "area_percent_of_strongest": 2, "kinetic_energy_and_motion": "K 79%"}, {"frequency_cm-1": 141, "symmetry": "B2", "area_percent_of_strongest": 1, "kinetic_energy_and_motion": "K 91%"}, {"frequency_cm-1": 149, "symmetry": "E", "area_percent_of_strongest": "<1", "kinetic_energy_and_motion": "O 82%"}, {"frequency_cm-1": 159, "symmetry": "A1", "area_percent_of_strongest": "<1", "kinetic_energy_and_motion": "O 78%"}, {"frequency_cm-1": 160, "symmetry": "B2", "area_percent_of_strongest": "<1", "kinetic_energy_and_motion": "O 91%"}, {"frequency_cm-1": 179, "symmetry": "E", "area_percent_of_strongest": "<1", "kinetic_energy_and_motion": "O 70%, Si 17%"}, {"frequency_cm-1": 187, "symmetry": "E", "area_percent_of_strongest": "<1", "kinetic_energy_and_motion": "O 75%"}, {"frequency_cm-1": 199, "symmetry": "A1", "area_percent_of_strongest": 14, "kinetic_energy_and_motion": "Nb 40%, O 33%, Si 23%"}, {"frequency_cm-1": 212, "symmetry": "E", "area_percent_of_strongest": "<1", "kinetic_energy_and_motion": "O 52%, Nb 27%, Si 20%"}, {"frequency_cm-1": 237, "symmetry": "E", "area_percent_of_strongest": 3, "kinetic_energy_and_motion": "O 81%"}, {"frequency_cm-1": 252, "symmetry": "A1", "area_percent_of_strongest": "<1", "kinetic_energy_and_motion": "O 53%, Nb 41%"}, {"frequency_cm-1": 259, "symmetry": "A1", "area_percent_of_strongest": "<1", "kinetic_energy_and_motion": "O 92%"}, {"frequency_cm-1": 261, "symmetry": "B1", "area_percent_of_strongest": "<1", "kinetic_energy_and_motion": "O 97%"}, {"frequency_cm-1": 265, "symmetry": "E", "area_percent_of_strongest": "<1", "kinetic_energy_and_motion": "O 82%"}, {"frequency_cm-1": 267, "symmetry": "A1", "area_percent_of_strongest": "<1", "kinetic_energy_and_motion": "O 72%, Nb 25%"}, {"frequency_cm-1": 271, "symmetry": "E", "area_percent_of_strongest": "<1", "kinetic_energy_and_motion": "O 77%"}, {"frequency_cm-1": 276, "symmetry": "E", "area_percent_of_strongest": 2, "kinetic_energy_and_motion": "O 87%"}, {"frequency_cm-1": 284, "symmetry": "E", "area_percent_of_strongest": "<1", "kinetic_energy_and_motion": "O 72%, Nb 23%"}, {"frequency_cm-1": 303, "symmetry": "E", "area_percent_of_strongest": 2, "kinetic_energy_and_motion": "O 77%, Nb 21%"}, {"frequency_cm-1": 311, "symmetry": "E", "area_percent_of_strongest": 2, "kinetic_energy_and_motion": "O 82%"}, {"frequency_cm-1": 315, "symmetry": "B1", "area_percent_of_strongest": "<1", "kinetic_energy_and_motion": "O 93%"}, {"frequency_cm-1": 321, "symmetry": "E", "area_percent_of_strongest": 1, "kinetic_energy_and_motion": "O 78%, Nb 17%"}, {"frequency_cm-1": 322, "symmetry": "B1", "area_percent_of_strongest": 3, "kinetic_energy_and_motion": "O 97%"}, {"frequency_cm-1": 330, "symmetry": "B2", "area_percent_of_strongest": "<1", "kinetic_energy_and_motion": "O 89%"}, {"frequency_cm-1": 344, "symmetry": "E", "area_percent_of_strongest": 4, "kinetic_energy_and_motion": "O 68%, Nb 29%"}, {"frequency_cm-1": 345, "symmetry": "B2", "area_percent_of_strongest": "<1", "kinetic_energy_and_motion": "O 88%"}, {"frequency_cm-1": 351, "symmetry": "B1", "area_percent_of_strongest": 1, "kinetic_energy_and_motion": "O 99%"}, {"frequency_cm-1": 354, "symmetry": "A1", "area_percent_of_strongest": 10, "kinetic_energy_and_motion": "O 89%"}, {"frequency_cm-1": 382, "symmetry": "B2", "area_percent_of_strongest": "<1", "kinetic_energy_and_motion": "O 93%"}, {"frequency_cm-1": 387, "symmetry": "E", "area_percent_of_strongest": "<1", "kinetic_energy_and_motion": "O 96%"}, {"frequency_cm-1": 387, "symmetry": "B2", "area_percent_of_strongest": "<1", "kinetic_energy_and_motion": "O 93%"}, {"frequency_cm-1": 392, "symmetry": "A1", "area_percent_of_strongest": 2, "kinetic_energy_and_motion": "O 76%"}, {"frequency_cm-1": 394, "symmetry": "E", "area_percent_of_strongest": "<1", "kinetic_energy_and_motion": "O 91%"}, {"frequency_cm-1": 413, "symmetry": "E", "area_percent_of_strongest": "<1", "kinetic_energy_and_motion": "O 59%, Si 41%"}, {"frequency_cm-1": 451, "symmetry": "A1", "area_percent_of_strongest": "<1", "kinetic_energy_and_motion": "O 94%"}, {"frequency_cm-1": 454, "symmetry": "B2", "area_percent_of_strongest": "<1", "kinetic_energy_and_motion": "O 93%"}, {"frequency_cm-1": 475, "symmetry": "B1", "area_percent_of_strongest": "<1", "kinetic_energy_and_motion": "Si 53%, O 47%"}, {"frequency_cm-1": 482, "symmetry": "E", "area_percent_of_strongest": "<1", "kinetic_energy_and_motion": "O 50%, Si 37%"}, {"frequency_cm-1": 494, "symmetry": "B1", "area_percent_of_strongest": "<1", "kinetic_energy_and_motion": "Si 57%, O 43%"}, {"frequency_cm-1": 505, "symmetry": "E", "area_percent_of_strongest": "<1", "kinetic_energy_and_motion": "O 52%, Si 35%"}, {"frequency_cm-1": 525, "symmetry": "B2", "area_percent_of_strongest": "<1", "kinetic_energy_and_motion": "O 62%, Si 38%"}, {"frequency_cm-1": 527, "symmetry": "A1", "area_percent_of_strongest": "<1", "kinetic_energy_and_motion": "O 58%, Si 41%"}, {"frequency_cm-1": 542, "symmetry": "E", "area_percent_of_strongest": "<1", "kinetic_energy_and_motion": "O 52%, Si 34%"}, {"frequency_cm-1": 571, "symmetry": "E", "area_percent_of_strongest": 1, "kinetic_energy_and_motion": "O 53%, Si 33%"}, {"frequency_cm-1": 647, "symmetry": "A1", "area_percent_of_strongest": 2, "kinetic_energy_and_motion": "Si 66%, O 33%"}, {"frequency_cm-1": 655, "symmetry": "B2", "area_percent_of_strongest": "<1", "kinetic_energy_and_motion": "Si 60%, O 40%"}, {"frequency_cm-1": 681, "symmetry": "A1", "area_percent_of_strongest": 3, "kinetic_energy_and_motion": "Si 66%, O 34%"}, {"frequency_cm-1": 683, "symmetry": "B2", "area_percent_of_strongest": "<1", "kinetic_energy_and_motion": "Si 66%, O 34%"}, {"frequency_cm-1": 706, "symmetry": "E", "area_percent_of_strongest": 10, "kinetic_energy_and_motion": "Si 73%, O 25%"}, {"frequency_cm-1": 713, "symmetry": "A1", "area_percent_of_strongest": 100, "kinetic_energy_and_motion": "O 87%"}, {"frequency_cm-1": 795, "symmetry": "B2", "area_percent_of_strongest": "<1", "kinetic_energy_and_motion": "Si 80%, O 20%; stretches Si–O"}, {"frequency_cm-1": 806, "symmetry": "A1", "area_percent_of_strongest": 2, "kinetic_energy_and_motion": "Si 77%, O 23%; stretches Si–O"}, {"frequency_cm-1": 888, "symmetry": "A1", "area_percent_of_strongest": 2, "kinetic_energy_and_motion": "O 83%"}, {"frequency_cm-1": 921, "symmetry": "E", "area_percent_of_strongest": "<1", "kinetic_energy_and_motion": "O 77%, Si 22%; stretches Si–O"}, {"frequency_cm-1": 933, "symmetry": "B1", "area_percent_of_strongest": 4, "kinetic_energy_and_motion": "O 64%, Si 36%; stretches Si–O"}, {"frequency_cm-1": 939, "symmetry": "E", "area_percent_of_strongest": "<1", "kinetic_energy_and_motion": "O 60%, Si 39%; stretches Si–O"}, {"frequency_cm-1": 949, "symmetry": "E", "area_percent_of_strongest": "<1", "kinetic_energy_and_motion": "O 72%, Si 28%; stretches Si–O"}, {"frequency_cm-1": 951, "symmetry": "E", "area_percent_of_strongest": 1, "kinetic_energy_and_motion": "O 64%, Si 36%; stretches Si–O"}, {"frequency_cm-1": 952, "symmetry": "B1", "area_percent_of_strongest": 8, "kinetic_energy_and_motion": "O 68%, Si 32%; stretches Si–O"}, {"frequency_cm-1": 975, "symmetry": "B2", "area_percent_of_strongest": "<1", "kinetic_energy_and_motion": "O 77%, Si 23%; stretches Si–O"}, {"frequency_cm-1": 1020, "symmetry": "E", "area_percent_of_strongest": "<1", "kinetic_energy_and_motion": "O 85%; stretches Si–O"}, {"frequency_cm-1": 1059, "symmetry": "B2", "area_percent_of_strongest": "<1", "kinetic_energy_and_motion": "O 74%, Si 26%; stretches Si–O"}, {"frequency_cm-1": 1063, "symmetry": "A1", "area_percent_of_strongest": "<1", "kinetic_energy_and_motion": "O 84%, Si 16%; stretches Si–O"}, {"frequency_cm-1": 1073, "symmetry": "E", "area_percent_of_strongest": "<1", "kinetic_energy_and_motion": "O 84%; stretches Si–O"}, {"frequency_cm-1": 1111, "symmetry": "A1", "area_percent_of_strongest": 3, "kinetic_energy_and_motion": "O 79%, Si 21%; stretches Si–O"}, {"frequency_cm-1": 1185, "symmetry": "E", "area_percent_of_strongest": "<1", "kinetic_energy_and_motion": "O 84%, Si 15%; stretches Si–O"}, {"frequency_cm-1": 1205, "symmetry": "B2", "area_percent_of_strongest": "<1", "kinetic_energy_and_motion": "O 83%, Si 17%; stretches Si–O"}, {"frequency_cm-1": 1221, "symmetry": "A1", "area_percent_of_strongest": "<1", "kinetic_energy_and_motion": "O 81%, Si 19%; stretches Si–O"}], "optical_modes_by_where_symmetry_allows_them": {"Raman": "10B1 + 16B2", "Raman and infrared": "19A1 + 35E", "neither Raman nor infrared": "14A2"}, "mean_electronic_permittivity": 3.01}, "ground_state": {"method": "r²SCAN", "program": "dft", "energy_above_hull_meV_per_atom": 0, "magnetic_order": "none"}, "notes_on_the_results": {"notes": ["Its lines under 50 cm⁻¹ aren't counted among the strongest, in the shares or in the efficiencies. They lie close to the laser's own line, and their areas go nearly as the inverse square of an unsure frequency. As calculated, and in percent of the strongest line above 50 cm⁻¹, the area is under 1 at 50 cm⁻¹.", "In the vibration at 713 cm⁻¹, with the largest move of an atom taken as 0.1 Å, the first-order changes of length include −0.01 to +0.02 Å for Si–O (1.60 to 1.64 Å long, and changing most at 1.64) and −0.11 to 0.00 Å for Nb–O (1.78 to 2.00 Å long, and changing most at 1.78).", "For the three strongest lines above 50 cm⁻¹, the sites with at least 15% of the kinetic energy are: O2 (46%) and O1 (39%) in the A1 line at 713 cm⁻¹; Nb2 (22%) and Nb1 (18%) in the A1 line at 199 cm⁻¹; O6 (46%) and O4 (22%) in the A1 line at 354 cm⁻¹. An element's sites are numbered in the structure's order.", "Polar modes are given at their transverse frequencies, with only the Raman area that is scattered within about 15 cm⁻¹ of those. Their longitudinal and oblique waves scatter at other frequencies, up to 1277 cm⁻¹, and are left out of the lines, the total and the shares."]}, "run_times": {"this_property": ["r²SCAN DFPT Γ-point phonons, permittivity and Born charges with their ground state (44 atoms, 3×3×3 k-mesh, further k-points of its own for the field's response): 4.0 min on 16 vCPUs (Intel Xeon).", "r²SCAN DFPT Raman tensors and χ⁽²⁾ with their ground state (44 atoms, 2×2×2 k-mesh, 4×4×4 k-mesh for the density and further k-points of its own for the field's response): 7.5 min on 16 vCPUs (Intel Xeon).", "Together these used 3.1 vCPU-hours."]}}